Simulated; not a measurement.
{"formula": "CaYRh2In4", "space_group": "Amm2", "property": "optical response and colour of a metal", "method": {"name": "r²SCAN", "program": "dft", "known_error": "In our tests on 21 metals, its reflectance near 633 nm missed the measured one by 4 percentage points in the median, but by 19 to 28 in copper, TiN and AuAl₂, and in an earlier test by 38 in VN."}, "notes": ["The spectrum is that of independent particles, without local fields or spin–orbit coupling. The free electrons' damping isn't calculated, but taken as 0.1 eV. The transitions between bands are smeared by 0.1 eV, and their lifetimes, which would smooth peaks and dips, are left out.", "A reflectance is a flat surface's at normal incidence, and the colour is that of its mirror reflection in daylight. They and ε are means over polarisations. The film is free-standing and has that mean ε, and the sunlight is AM1.5G. The sphere is far smaller than the wavelength, and a value for a range is a mean over photon energy. The dip is the lowest clear local minimum from 390 to 750 nm, and its place is only rough.", "The lowest plasmon is taken as the first energy at which ε₁ rises through zero with an ε₂ under 2, or under 5 if that zero is sharp. The strongest peak of energy loss can lie far higher. Over 8 eV ε₁ often grazes zero, so the plasmon can be many eV wide, and another zero could have counted. Its energy hasn't been tested against measurement."], "structure": {"cell": {"a": 7.898, "b": 4.35, "c": 10.176}, "sites": [["Ca", "2a", 0, 0, 0], ["Y", "2b", 0.5, 0, 0.1321], ["Rh", "2a", 0, 0, 0.2812], ["Rh", "2b", 0.5, 0, 0.8489], ["In", "4c", 0.1978, 0, 0.7125], ["In", "4c", 0.3006, 0, 0.4194]], "relaxed_in": "r²SCAN", "starting_structure": "a calculated one from the Open Quantum Materials Database"}, "values": {"unscreened_plasma_energy_of_free_electrons_eV": 4.27, "least_unscreened_plasma_energy_over_polarisations_eV": 3.82, "polarisation_of_plasmon_and_onset": "along a", "lowest_plasmon_eV": 12.29, "interband_onset_eV": null, "reflectance_percent": {"450 nm": 49, "550 nm": 47, "633 nm": 52, "650 nm": 53}, "permittivity_at_633_nm": {"ε1": -1.3, "ε2": 14}, "dip_in_reflectance": {"wavelength_nm": 520, "reflectance_percent": 46}, "interband_ε2": {"0.5 eV": 49, "0.75 eV": 42, "1 eV": 27, "1.25 eV": 26, "1.5 eV": 18, "2 eV": 14, "3 eV": 14, "5 eV": 7.0}, "plasmonic_quality_−ε1/ε2_at_633_nm": 0.09, "colour_CIELAB": {"L*": 75, "a*": 4, "b*": -1, "C*": 4}, "sunlight_absorbed_by_an_opaque_piece_percent": 41, "daylight_through_a_10_nm_film_percent": 31, "width_of_hyperbolic_range_eV": 0.0, "absorption_of_a_small_sphere_in_water_um2_per_um3": {"400 to 700 nm": 18, "700 to 1350 nm": 6.4}, "mean_interband_ε2_from_800_to_2500_nm": 32}, "ground_state": {"method": "r²SCAN", "program": "dft", "energy_above_hull_meV_per_atom": 4, "magnetic_order": "none"}, "notes_on_the_results": {"notes": ["The free electrons' plasma energy is 4.27 eV (4.5 along a, 4.5 along b and 3.8 along c). The plasmon is given for light polarised along a, where the crystal conducts best. That polarisation's ε₁ first rises through zero at 2.13 eV, but with an ε₂ of 10 that is too damped to count as a plasmon. The lowest zero that is sharp, or has little loss, is the plasmon at 12.29 eV.", "For light polarised along a, the ε₂ of the transitions between bands is already over 1 at 0.3 eV, the lowest energy that is looked at, so no onset is given. A clear window, in which it stays under 1 just above the plasmon, is looked for only where the plasmon lies under 5 eV.", "At 633 nm, by axis, ε is −1.7 + 10i along a, −6.6 + 13i along b and 4.3 + 19i along c. Depending on the polarisation, it reflects 46% along a, 59% along b and 49% along c, a contrast of 13 points.", "The absorption of a small sphere of it in water has no strong, clear peak between 0.5 and 5 eV, but rises to 70 μm² per μm³ by 5 eV. The sphere's plasmon needs ε₁ near −3.5 and a small ε₂.", "From 1.45 eV to 3.16 eV, ε₁ is negative for one polarisation and positive for another, and that is the widest of several such stretches. But to count as hyperbolic it has to be larger in size than ε₂ in both, and no such range is 0.05 eV wide. Within that stretch it comes nearest at 2.85 eV, where ε is 3.9 + 14i along a, −1.8 + 11i along b and −5.8 + 20i along c."]}, "run_times": {"this_property": ["r²SCAN single point with independent-particle optics (8 atoms, 400 k-points, 70 empty bands, k·p interpolation between the k-points): 55 min on 4 vCPUs (AMD EPYC)."]}}